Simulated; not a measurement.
{"material": "amorphous SiO₂/largely crystalline HfO₂ with an oxide layer of 50% Nb and 50% Zr", "family": "dipole layers between amorphous silica and largely crystalline hafnia", "design": {"dopant": "Nb", "codopant": "Zr", "share": 50}, "added_cations_1e14_per_cm2": {"Nb": 3.63, "Zr": 3.63}, "method": "Learned potentials made this structure. NEP89 quenched the two films, and PET-MAD relaxed them, and then, with every mass set to 25 u, melted the middle of the stack at 5000 K, held it at 3200 K for 4.5 ps, cooled it to 1400 K in 9 ps and then to 100 K, and relaxed it. r²SCAN at 500 eV (PAW, Γ point, dipole correction) then relaxed it for up to 12 steps, towards 0.12 eV/Å. Atoms tagged 0 stayed where the potentials put them, and those tagged 2 moved as one body. The undoped stacks' and crystalline oxides' values were calculated beforehand in the DFT code, with the same PAW files. A threshold shift is the vacuum step of a blank, which is the same stack with a layer of HfO₂, less this stack's.", "check_against_measurements": "This method missed its check: for six elements, differences between mean shifts were 0.32 V off, where 0.25 was allowed and predicting no change gives 0.44. That supports a large change's direction, and not its size. The other quantities are unchecked. No measured shift was compared for Nb. No measured shift was compared for Zr.", "limits": "There is no silicon channel, gate metal or fixed charge, and the layer was put at the interface by hand. The potentials have no explicit long-range electrostatics. PET-MAD's energies favour large dipoles more than r²SCAN's do, so it probably exaggerates differences between layers. The slab's free faces can set its gap. The melt's height is fixed by an assumed volume for each oxide, which the added thickness mostly repeats.", "note": "This is one small glass. Its step scatters from glass to glass by 0.6 to 1.2 V, depending on the layer, so only the mean of many is a prediction. A state's shares are as the DFT code divides it among the atoms, and another division would give other shares.", "zero_of_the_shifts": "The blank only adds HfO₂ to HfO₂, which should shift nothing, yet its vacuum step lies 0.26 ± 0.05 V from that of the stack with no layer, for an unknown cause. So the zero of these shifts is unsure by about that much, and those from the blank were mostly more negative than the measured ones. This layer's mean shift is negative from the blank and positive from the stack with no layer, so the calculation doesn't show which way it moves a threshold.", "threshold_shift_of_all_cells_V": {"mean": -0.132, "standard_error": 0.067, "cells": 126, "mean_from_the_stack_with_no_layer": 0.133}, "r2SCAN": {"vacuum_step_hafnia_less_silica_eV": -1.421, "slab_gap_eV": 3.436, "highest_filled_state_shares": {"O": 0.96, "Si": 0.0, "Hf": 0.03, "Nb": 0.0, "Zr": 0.0}, "lowest_empty_state_shares": {"O": 0.32, "Si": 0.0, "Hf": 0.03, "Nb": 0.62, "Zr": 0.02}, "threshold_shift_V": 0.052, "largest_force_left_eV_per_angstrom": 0.117, "dopants": {"Nb": {"effective_coordination_number": 4.81, "oxygen_bond_angstrom": 1.926, "share_of_its_oxygens_on_Si": 0.11, "share_of_its_oxygens_on_Hf": 0.72}, "Zr": {"effective_coordination_number": 5.38, "oxygen_bond_angstrom": 2.064, "share_of_its_oxygens_on_Si": 0.33, "share_of_its_oxygens_on_Hf": 0.57}}, "Si_O_Si_bridges": 43, "oxygens_on_one_Si": 10, "O_O_bonds": 0}, "structure_from_the_learned_potentials": {"cell_angstrom": [10.5, 10.5, 30.0], "elements": "O O Si O O O O Si Si O O Si O O O Si O O Si Si Si O O Si O O O Si O O Si Si O O O O O Si Si O O O Si Si O O Si O O Si O O O O O O O O O Si O Si Si O O O O Si Si O O Si Hf O O O Hf Hf O O O Hf O Hf O Hf Hf O O Hf Hf O O O O Hf O O O O Hf Hf O Hf Hf O O O O O O O O O Hf Hf Hf Hf O O O O O Hf O O Hf O O O O Hf O O O Hf Hf O O O Hf O O O O O O O O O O O Nb O Nb O Nb O O Zr Zr Zr O O Zr O O Nb O O", "tags": "10001011101011000110110111110011001110110101000100010101111001010000100011221212111121222222212221121212211211221112122212211111111212221122122111111111111111111111111111", "positions_angstrom": [[9.711, 2.543, 10.79], [0.514, 7.755, 8.283], [7.578, 5.099, 6.321], [5.448, 2.96, 7.675], [10.39, 10.44, 11.23], [6.96, 9.418, 6.104], [8.724, 8.306, 11.011], [9.901, 3.287, 12.195], [2.582, 0.587, 9.658], [1.35, 4.02, 5.737], [10.355, 1.485, 15.893], [0.034, 3.964, 6.721], [1.287, 1.552, 9.609], [4.443, 0.221, 13.03], [3.249, 5.728, 5.967], [6.077, 6.374, 8.575], [7.47, 6.648, 5.747], [9.563, 6.223, 9.754], [10.324, 1.207, 10.185], [3.808, 7.034, 6.731], [7.362, 4.901, 12.77], [7.882, 0.183, 10.764], [5.039, 7.69, 5.902], [7.424, 0.059, 14.037], [0.908, 9.227, 14.03], [8.723, 10.052, 13.167], [5.678, 1.336, 10.826], [4.52, 4.067, 11.556], [6.71, 7.757, 8.008], [0.316, 5.029, 7.913], [6.423, 0.082, 10.077], [5.336, 1.428, 12.416], [4.504, 6.445, 8.105], [2.979, 3.756, 7.808], [8.434, 3.718, 12.628], [2.701, 0.141, 11.179], [8.158, 6.154, 12.134], [4.164, 3.02, 8.632], [8.316, 6.776, 10.644], [6.454, 9.26, 13.958], [4.05, 3.232, 5.484], [1.657, 6.005, 10.1], [5.555, 2.891, 6.069], [0.673, 2.154, 14.703], [9.461, 0.794, 8.915], [3.743, 1.508, 9.041], [9.966, 0.881, 7.386], [5.689, 9.26, 10.714], [0.534, 10.145, 7.073], [2.902, 4.169, 6.217], [2.411, 9.718, 8.812], [6.778, 6.464, 10.061], [6.595, 4.036, 5.557], [5.981, 4.61, 11.948], [0.008, 2.388, 7.109], [4.375, 2.734, 12.47], [2.332, 5.448, 17.364], [3.226, 4.982, 11.951], [10.379, 2.212, 13.297], [0.559, 6.25, 8.924], [9.084, 4.483, 6.156], [8.919, 9.787, 11.591], [1.488, 8.949, 7.727], [4.476, 3.892, 9.954], [8.576, 0.774, 6.576], [6.12, 1.372, 5.894], [6.996, 5.216, 7.857], [7.029, 0.372, 6.83], [1.706, 5.492, 11.668], [2.605, 8.134, 6.841], [6.599, 0.377, 8.454], [6.583, 7.89, 6.384], [1.522, 9.282, 18.473], [8.209, 9.114, 20.725], [6.516, 5.548, 24.508], [1.597, 0.3, 22.702], [1.719, 2.076, 19.186], [2.708, 9.047, 22.983], [8.237, 0.425, 18.715], [9.374, 3.799, 22.503], [0.476, 3.908, 18.868], [4.464, 3.903, 20.401], [5.031, 8.023, 18.455], [6.769, 5.37, 18.379], [4.074, 2.05, 24.472], [9.625, 0.284, 20.326], [0.122, 0.297, 24.089], [4.127, 0.301, 22.508], [9.323, 2.05, 24.463], [2.711, 2.05, 22.992], [7.958, 5.548, 22.98], [9.321, 5.553, 24.459], [6.518, 9.043, 24.508], [2.823, 0.292, 18.896], [1.265, 2.048, 24.516], [5.373, 0.294, 24.093], [4.125, 3.797, 22.508], [2.542, 7.296, 19.016], [0.14, 6.954, 15.472], [6.844, 3.796, 22.701], [4.24, 7.49, 20.392], [5.371, 7.295, 24.086], [3.005, 9.096, 20.862], [5.372, 3.796, 24.093], [7.96, 2.047, 22.985], [5.399, 5.711, 20.002], [2.98, 5.65, 20.877], [1.594, 3.798, 22.702], [6.982, 5.015, 14.324], [5.48, 2.108, 20.726], [9.372, 7.297, 22.496], [6.844, 0.296, 22.698], [5.706, 0.359, 18.847], [2.566, 8.685, 16.75], [6.82, 2.055, 19.26], [0.119, 3.798, 24.091], [3.629, 7.144, 17.209], [2.708, 5.55, 22.986], [1.264, 5.55, 24.51], [9.376, 0.302, 22.501], [5.427, 5.979, 16.805], [4.122, 7.295, 22.502], [6.517, 2.044, 24.512], [4.267, 0.269, 20.39], [5.56, 9.037, 20.679], [3.223, 8.609, 13.466], [6.813, 9.076, 19.025], [2.961, 1.948, 20.841], [5.597, 3.588, 18.63], [8.191, 2.017, 20.812], [2.066, 1.404, 14.37], [0.119, 7.297, 24.083], [7.632, 7.14, 19.159], [1.591, 7.298, 22.691], [4.074, 9.046, 24.458], [7.958, 9.047, 22.978], [5.184, 5.61, 14.825], [5.205, 6.834, 13.288], [6.842, 7.297, 22.691], [1.266, 9.045, 24.508], [9.313, 7.248, 20.363], [9.323, 9.048, 24.453], [4.072, 5.55, 24.463], [7.864, 0.42, 15.529], [0.153, 8.966, 20.062], [10.353, 6.762, 18.513], [6.694, 1.349, 13.311], [0.31, 5.646, 20.698], [1.408, 6.658, 12.778], [0.554, 4.405, 11.966], [2.422, 2.47, 17.188], [1.06, 3.731, 15.072], [1.658, 7.594, 14.394], [8.118, 8.703, 17.173], [9.401, 7.249, 16.933], [4.11, 3.936, 15.177], [1.63, 5.444, 19.377], [3.222, 6.576, 15.22], [8.074, 3.753, 18.828], [9.3, 0.111, 16.891], [5.138, 8.67, 12.65], [2.36, 10.42, 13.1], [0.068, 9.079, 17.054], [8.202, 5.861, 16.908], [9.485, 3.81, 20.35], [0.322, 0.591, 18.557], [8.301, 5.47, 20.897], [2.554, 3.934, 16.177], [0.213, 2.029, 20.607], [2.848, 3.885, 19.273]]}, "structure_after_r2SCAN": {"cell_angstrom": [10.5, 10.5, 30.0], "elements": "O O Si O O O O Si Si O O Si O O O Si O O Si Si Si O O Si O O O Si O O Si Si O O O O O Si Si O O O Si Si O O Si O O Si O O O O O O O O O Si O Si Si O O O O Si Si O O Si Hf O O O Hf Hf O O O Hf O Hf O Hf Hf O O Hf Hf O O O O Hf O O O O Hf Hf O Hf Hf O O O O O O O O O Hf Hf Hf Hf O O O O O Hf O O Hf O O O O Hf O O O Hf Hf O O O Hf O O O O O O O O O O O Nb O Nb O Nb O O Zr Zr Zr O O Zr O O Nb O O", "tags": "10001011101011000110110111110011001110110101000100010101111001010000100011221212111121222222212221121212211211221112122212211111111212221122122111111111111111111111111111", "positions_angstrom": [[9.728, 2.547, 10.779], [0.514, 7.755, 8.283], [7.578, 5.099, 6.321], [5.448, 2.96, 7.675], [10.408, 10.418, 11.18], [6.96, 9.418, 6.104], [8.697, 8.304, 11.04], [10.061, 3.292, 12.157], [2.582, 0.59, 9.654], [1.35, 4.02, 5.737], [10.503, 1.77, 15.821], [0.034, 3.964, 6.721], [1.29, 1.553, 9.588], [4.533, 0.279, 13.013], [3.249, 5.728, 5.967], [6.077, 6.374, 8.575], [7.47, 6.648, 5.747], [9.582, 6.234, 9.761], [10.334, 1.206, 10.173], [3.808, 7.034, 6.731], [7.491, 4.843, 12.782], [7.898, 0.197, 10.768], [5.039, 7.69, 5.902], [7.508, 0.174, 14.025], [1.023, 9.323, 13.96], [8.775, 10.107, 13.147], [5.72, 1.382, 10.804], [4.617, 4.1, 11.536], [6.71, 7.757, 8.008], [0.316, 5.029, 7.913], [6.448, 0.114, 10.069], [5.4, 1.495, 12.394], [4.504, 6.445, 8.105], [2.979, 3.756, 7.808], [8.646, 3.722, 12.747], [2.725, 0.185, 11.183], [8.23, 6.11, 12.117], [4.164, 3.02, 8.632], [8.324, 6.77, 10.644], [6.52, 9.384, 14.0], [4.05, 3.232, 5.484], [1.72, 6.04, 10.039], [5.555, 2.891, 6.069], [0.904, 2.322, 14.634], [9.461, 0.794, 8.915], [3.743, 1.508, 9.041], [9.966, 0.881, 7.386], [5.713, 9.296, 10.701], [0.534, 10.145, 7.073], [2.902, 4.169, 6.217], [2.411, 9.718, 8.812], [6.784, 6.464, 10.063], [6.595, 4.036, 5.557], [6.125, 4.532, 11.93], [0.008, 2.388, 7.109], [4.405, 2.776, 12.448], [2.422, 5.797, 17.29], [3.352, 5.071, 11.898], [10.696, 2.203, 13.173], [0.559, 6.25, 8.924], [9.084, 4.483, 6.156], [8.942, 9.796, 11.576], [1.488, 8.949, 7.727], [4.528, 3.903, 9.937], [8.576, 0.774, 6.576], [6.12, 1.372, 5.894], [6.996, 5.216, 7.857], [7.029, 0.372, 6.83], [1.819, 5.524, 11.593], [2.605, 8.134, 6.841], [6.599, 0.377, 8.454], [6.583, 7.89, 6.384], [1.764, 9.625, 18.385], [8.45, 9.452, 20.639], [6.767, 5.892, 24.412], [1.848, 0.644, 22.606], [1.93, 2.412, 19.103], [2.959, 9.391, 22.888], [8.46, 0.734, 18.624], [9.625, 4.143, 22.408], [0.684, 4.236, 18.809], [4.682, 4.216, 20.303], [5.266, 8.318, 18.362], [6.985, 5.686, 18.32], [4.325, 2.394, 24.377], [9.859, 0.61, 20.232], [0.372, 0.641, 23.994], [4.378, 0.645, 22.412], [9.573, 2.394, 24.368], [2.962, 2.394, 22.897], [8.209, 5.892, 22.884], [9.572, 5.897, 24.364], [6.768, 9.387, 24.413], [3.061, 0.651, 18.808], [1.516, 2.392, 24.42], [5.623, 0.639, 23.997], [4.375, 4.141, 22.413], [2.775, 7.615, 18.937], [0.327, 7.135, 15.455], [7.094, 4.14, 22.606], [4.477, 7.815, 20.296], [5.622, 7.639, 23.991], [3.243, 9.434, 20.757], [5.623, 4.14, 23.998], [8.211, 2.391, 22.89], [5.638, 6.036, 19.938], [3.217, 5.971, 20.783], [1.845, 4.142, 22.607], [7.076, 4.985, 14.326], [5.727, 2.431, 20.633], [9.622, 7.641, 22.401], [7.095, 0.641, 22.603], [5.932, 0.681, 18.755], [2.845, 9.038, 16.704], [7.047, 2.379, 19.163], [0.37, 4.142, 23.996], [3.815, 7.452, 17.123], [2.959, 5.894, 22.891], [1.514, 5.895, 24.414], [9.626, 0.646, 22.406], [5.604, 6.249, 16.752], [4.373, 7.64, 22.407], [6.768, 2.388, 24.417], [4.506, 0.605, 20.291], [5.797, 9.36, 20.579], [3.321, 8.677, 13.397], [7.031, 9.394, 18.926], [3.217, 2.321, 20.741], [5.819, 3.911, 18.546], [8.429, 2.346, 20.71], [2.279, 1.506, 14.439], [0.37, 7.642, 23.988], [7.892, 7.475, 19.056], [1.842, 7.642, 22.596], [4.325, 9.39, 24.363], [8.209, 9.391, 22.883], [5.356, 5.747, 14.818], [5.379, 6.902, 13.237], [7.093, 7.641, 22.595], [1.517, 9.389, 24.413], [9.556, 7.588, 20.278], [9.574, 9.393, 24.358], [4.323, 5.895, 24.368], [8.019, 0.632, 15.462], [0.396, 9.29, 19.976], [10.579, 7.044, 18.458], [6.767, 1.447, 13.272], [0.549, 5.982, 20.645], [1.481, 6.701, 12.679], [0.696, 4.406, 11.853], [2.482, 2.822, 17.083], [1.237, 3.935, 14.872], [1.779, 7.671, 14.256], [8.321, 9.0, 17.072], [9.594, 7.526, 16.89], [4.22, 4.131, 15.151], [1.847, 5.77, 19.307], [3.327, 6.731, 15.166], [8.296, 4.088, 18.752], [9.489, 0.374, 16.807], [5.25, 8.746, 12.644], [2.463, 10.545, 13.116], [0.28, 9.347, 16.993], [8.387, 6.156, 16.826], [9.704, 4.138, 20.267], [0.549, 0.902, 18.47], [8.53, 5.809, 20.8], [2.637, 4.284, 16.082], [0.45, 2.35, 20.527], [3.086, 4.223, 19.138]]}, "run_times": ["melt and quench of 2 cells with the learned potential PET-MAD, 64 runs (170 atoms): 2,002 to 7,638 s each on 4 vCPUs (AMD EPYC, Intel Xeon).", "r²SCAN relaxation, 128 runs (170 atoms): 120 to 1,322 s each on 16 vCPUs (AMD EPYC, Intel Xeon).", "HSE06 single point, 4 runs (170 atoms): 693 to 792 s each on 16 vCPUs (AMD EPYC)."]}